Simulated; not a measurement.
{"formula": "C20H26N4O6S2", "space_group": "P-1", "property": "refractive index and optical absorption", "method": {"name": "r²SCAN+rVV10 by independent particles, moved to HSE06's gap, without excitons, local fields, phonons or spin–orbit coupling", "program": "dft", "known_error": "In our tests on three crystals of molecules or rare-gas atoms the refractive index was 6 to 9% too high, partly because their relaxed cells are denser than the measured ones."}, "notes": ["Local fields, which are strong in a molecule or a molecular ion, would lower the index most along its bonds, and can halve the birefringence, though they hardly changed a carbonate's.", "The onsets rest on HSE06's gap, which is too narrow in such crystals, and leave out excitons, which lower a real edge and so take back much of that error, or reverse it. In our two tests, that gap lay 0.3 and 0.4 eV above the measured edge of absorption.", "Coordinates of k are in the reciprocal axes of the conventional cell.", "The remaining notes are on the crystal's structure and ground state.", "In a crystal of molecules, the gap in r²SCAN+rVV10 was typically 35 to 45% narrower than by G₀W₀ in our tests."], "structure": {"cell": {"a": 7.679, "b": 8.343, "c": 8.891, "alpha": 77.29, "beta": 85.46, "gamma": 84.13}, "sites": [["C", "2i", 0.0373, 0.2569, 0.434], ["C", "2i", 0.0289, 0.5656, 0.0293], ["C", "2i", 0.2015, 0.9436, 0.8856], ["C", "2i", 0.2753, 0.0683, 0.1044], ["C", "2i", 0.2786, 0.0682, 0.9467], ["C", "2i", 0.3028, 0.6292, 0.5764], ["C", "2i", 0.3609, 0.181, 0.1574], ["C", "2i", 0.369, 0.1891, 0.8408], ["C", "2i", 0.4514, 0.2975, 0.0518], ["C", "2i", 0.4548, 0.3029, 0.8951], ["H", "2i", 0.0179, 0.2297, 0.3224], ["H", "2i", 0.0249, 0.556, 0.154], ["H", "2i", 0.0678, 0.3846, 0.421], ["H", "2i", 0.1382, 0.1709, 0.4938], ["H", "2i", 0.1485, 0.7946, 0.1058], ["H", "2i", 0.205, 0.9787, 0.1872], ["H", "2i", 0.2595, 0.5058, 0.5907], ["H", "2i", 0.2927, 0.6681, 0.6864], ["H", "2i", 0.3112, 0.1022, 0.6774], ["H", "2i", 0.3599, 0.1769, 0.28], ["H", "2i", 0.4352, 0.6357, 0.5231], ["H", "2i", 0.5235, 0.3828, 0.0928], ["H", "2i", 0.5299, 0.3886, 0.8119], ["O", "2i", 0.1467, 0.6996, 0.311], ["O", "2i", 0.1966, 0.954, 0.7436], ["O", "2i", 0.3796, 0.1949, 0.6885], ["N", "2i", 0.0838, 0.6908, 0.9304], ["N", "2i", 0.1392, 0.8122, 0.988], ["S", "2i", 0.1623, 0.7738, 0.4502]], "relaxed_in": "r²SCAN+rVV10", "starting_structure": "a measured one from the Crystallography Open Database"}, "values": {"refractive_index_at_long_wavelengths": 1.82, "electronic_permittivity": 3.36, "refractive_index_at_589_nm": 1.93, "refractive_index_at_589_nm_by_polarisation": {"at 31° from a": 1.56, "along c": 1.88, "at 29° from b": 2.36}, "birefringence_at_long_wavelengths": 0.554, "birefringence_at_589_nm": 0.796, "abbe_number": 6.9, "onset_of_direct_absorption_at_1_per_μm_eV": 3.02, "onset_above_band_gap_eV": 0.01, "onset_of_direct_absorption_at_10_per_μm_eV": 3.03, "direct_absorption_at_589_nm_per_μm": 0, "efficiency_of_an_ideal_solar_cell_0.5_μm_thick_by_direct_absorption_percent": 4.3}, "ground_state": {"method": "r²SCAN+rVV10", "program": "dft", "energy_above_hull_meV_per_atom": 238, "magnetic_order": "none"}, "notes_on_the_results": {"notes": ["Every transition is moved up by 0.74 eV, which makes the least direct gap 3.02 eV, as in HSE06. That is also its band gap.", "The transition across r²SCAN+rVV10's least direct gap, at the zone-boundary point k = (0, 0.5, 0.5), is allowed: its Kane energy 2|p|²/m is 2.64 eV, as a mean over polarisations.", "Some polarisation reaches 1 per μm at 3.02 eV, and at 4.18 eV all of them do, a spread of 1.15 eV. The first polarisation lies at 22° from b and the last at 23° from c, 69° apart.", "Up to 10 eV, the mean ε₂, smoothed by 0.1 eV, has 5 peaks, of which the lowest in energy and the most prominent are 4.7 at 3.2 eV, 1.2 at 4.5 eV, 2.2 at 5.8 eV and 2.0 at 6.6 eV.", "The mean indices, the absorption, its onsets and the efficiency are from n and k averaged over the three principal polarisations, whose permittivities are the eigenvalues of the complex tensor. The electronic permittivity is the mean of those eigenvalues in the static limit, and so needn't be the mean index squared.", "Sunlight (AM1.5G) offers 1.8 mA/cm² above the band gap of 3.02 eV, of which a film 500 nm thick on a mirror, with no reflection at its front, absorbs 1.7. With only the radiative loss of a perfect absorber with that gap, a film's efficiency would be 4.3%.", "The remaining notes are on the crystal's structure and ground state.", "Its volume ends 7% smaller than in the measured structure from which it began. The calculation leaves out thermal and zero-point expansion."]}, "run_times": {"this_property": ["HSE06 single point with band energies (58 atoms, 3×3×3 k-mesh, bands at 7 k-points): 29 s on 32 vCPUs (Intel Xeon).", "r²SCAN+rVV10 single point with independent-particle optics (58 atoms, 36 k-points, 224 bands, k·p interpolation between the k-points): 43 s on 16 vCPUs (AMD EPYC).", "r²SCAN+rVV10 single point with independent-particle optics (58 atoms, 36 k-points, 1 k-point for the optics, 75 empty bands): 31 s on 16 vCPUs (AMD EPYC).", "Together these used 35 vCPU-minutes."]}}